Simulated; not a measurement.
{"formula": "Fe5B2As", "space_group": "I4/mcm", "property": "electric field gradients and quadrupole couplings", "method": {"name": "r²SCAN", "program": "dft", "known_error": "In our tests on 74 crystals, none a known magnet or with a U, 83 quadrupole couplings lay typically 10% from the measured ones, but small ones can be far off, and in four salts with nearly degenerate d orbitals Fe's Mössbauer splittings were mostly 1.6 to 3 times too large."}, "notes": ["The gradients are for atoms at rest. Vzz is the tensor's principal value of largest size. A coupling is the size of eQVzz/h, for the isotope's tabulated quadrupole moment Q (Stone, IAEA, INDC(NDS)-0833, 2021). A site's number counts its element's sites in the structure's order.", "The gradients are those of the magnetic state, whose order, uneven filling of the orbitals or slight distortion can give a site a gradient or an asymmetry that the structure's symmetry forbids. Where it makes a site's atoms differ, the largest is given. An NQR line leaves out the hyperfine field of that order, which would split it.", "The remaining notes are on the crystal's structure and ground state.", "r²SCAN puts the magnetic metals Cr, Fe and Co too low in energy beside many of their compounds, so one that has been made can seem unstable, most of all where that element is among its competing phases.", "r²SCAN can give a metal moments that are too large, or that the real one lacks, and can choose the wrong order."], "caution": "Some of these results are doubtful; see the notes after them.", "values": {"sites": {"Fe1": {"Vzz_1e21_V_per_m2": 3.66, "asymmetry": 0.0}, "Fe2": {"Vzz_1e21_V_per_m2": -1.92, "asymmetry": 0.51}, "B": {"Vzz_1e21_V_per_m2": -0.16, "asymmetry": 0.4, "isotope": "11B", "quadrupole_coupling_size_MHz": 0.16, "highest_NQR_line_MHz": 0.082}, "As": {"Vzz_1e21_V_per_m2": 7.92, "asymmetry": 0.0, "Vzz_axis": "along c (towards a neighbouring Fe)", "isotope": "75As", "quadrupole_coupling_size_MHz": 59.6, "highest_NQR_line_MHz": 29.8}}}, "structure": {"cell": {"a": 5.545, "c": 10.744}, "sites": [["Fe", "4c", 0, 0, 0], ["Fe", "16l", 0.1679, 0.6679, 0.131], ["B", "8h", 0.3841, 0.8841, 0], ["As", "4a", 0, 0, 0.25]], "relaxed_in": "r²SCAN", "starting_structure": "a guess, made by putting other elements into another crystal's structure, and relaxing or resizing it with learned potentials"}, "ground_state": {"method": "r²SCAN", "program": "dft", "energy_above_hull_meV_per_atom": 52, "magnetic_order": "antiferromagnetic", "kind_of_order_is_decided_in_this_method": false}, "notes_on_the_results": {"notes": ["By Löwdin's projections, As's p orbital along the axis of Vzz holds 1.27 electrons, and the two across it 1.35 each on average. These counts move charge from anions to cations, so they compare only between sites with like neighbours, and to about 0.03 electron. In our tests an imbalance of under 0.2 electron followed the gradient poorly.", "At Fe1, Fe2 and B, a coarser mesh of k-points may change the gradient by up to a quarter, or by 0.04 × 10²¹ V/m² where it is small.", "The remaining notes are on the crystal's structure and ground state.", "The magnetic order is undecided, since the lowest states are too close to rank with confidence."]}, "run_times": {"this_property": ["r²SCAN single point with electric field gradients, 2 runs (32 atoms, spin-polarised): 45 s (192 k-points) and 65 s (294 k-points) on 16 vCPUs (AMD EPYC).", "r²SCAN single point (32 atoms, 300 k-points, spin-polarised): 92 s on 16 vCPUs (AMD EPYC).", "Together these used 54 vCPU-minutes."]}}